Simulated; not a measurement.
{"formula": "La2RhZn6", "space_group": "P-3m1", "property": "orbital make-up of the electronic states", "method": {"name": "r²SCAN, with Löwdin's projections of the states", "program": "our DFT code", "known_error": "In our tests on 61 crystals, our DFT code and VASP agreed within 0.05 eV on a centre and 1 point on a share nine times in ten, but another choice of orbitals often changes a share by 10 to 60% of itself, and typically moves a centre by 0.1 eV, or by 0.3 for an early metal's d and 0.7 for a metal's p."}, "notes": ["Our DFT code projects the states on free atoms' orbitals, made orthogonal by Löwdin's method, and our own script averages over energy, so counts and shares are approximate.", "A shell's centre is the mean energy of the middle 80% of its filled states, over all its element's atoms, and its marks are the means around their 10% and 90% points. Its count includes its share of the bonds, so a formally empty shell has one too.", "In our tests against measurement (in arXiv:1505.05245 and arXiv:2007.11150), r²SCAN put the d states of Zn and Cd 1.6 to 3.2 eV too high.", "Energies are from the Fermi level, and states are counted down to −12 eV, or −17 for La 5d and Zn 3d. A shell may have gaps between its marks, so its centre is a mean and needn't be a level. Weight in a distant band can pull a mark far out, and the centre too.", "Densities of states are of both spins, and are converged to about 5%, except beside narrow peaks and in dips. Those at the Fermi level are averaged over about 0.1 eV, so beside a steep edge they take in its tail.", "The rest of the states lies in shells that aren't named, such as most elements' outer s, or in no orbital, as between the atoms. Most metals' empty p shells aren't projected on, so their neighbours' counts and shares take in part of that weight.", "The d shell of La is wide enough to take in part of the neighbours' states, so its weight in the filled states and at the Fermi level can be too high.", "The f shell of La is empty in the free atom, so its count is mixed in from other states, and its weight in the filled states and at the Fermi level depends much on the projection."], "values": {"filled_shells": {"La 5d": {"electrons_per_atom": 2.9, "centre_eV": -2.05, "lower_mark_eV": -5.8, "upper_mark_eV": -0.2}, "La 4f": {"electrons_per_atom": 0.2, "centre_eV": -1.44, "lower_mark_eV": -5.1, "upper_mark_eV": -0.2}, "Rh 4d": {"electrons_per_atom": 8.6, "centre_eV": -2.07, "lower_mark_eV": -3.6, "upper_mark_eV": -1.1}, "Zn 3d": {"electrons_per_atom": 10.0, "centre_eV": -7.3, "lower_mark_eV": -7.7, "upper_mark_eV": -6.9}}, "states_at_the_fermi_level_per_eV_per_atom": 0.61, "mean_states_per_eV_per_atom_in_ranges_from_the_fermi_level": {"−1.5 to 0 eV": 0.53, "−0.3 to 0 eV": 0.59, "0 to 0.3 eV": 0.58, "0 to 1.5 eV": 0.54}, "shares_at_the_fermi_level_percent": {"La 5d": 48, "Rh 4d": 8, "La 4f": 4, "Zn 3d": 1, "the rest": 39}, "states_at_the_fermi_level_per_eV_per_atom_of_its_element": {"La 5d": 1.31, "La 4f": 0.12, "Rh 4d": 0.43, "Zn 3d": 0.012}}, "structure": {"cell": {"a": 5.833, "c": 5.853}, "sites": [["La", "2d", "1/3", "2/3", 0.1595], ["Rh", "1a", 0, 0, 0], ["Zn", "6i", 0.1709, 0.8291, 0.666]], "relaxed_in": "r²SCAN", "starting_structure": "a calculated one from the Alexandria database"}, "ground_state": {"method": "r²SCAN", "program": "our DFT code", "energy_above_hull_meV_per_atom": 98, "magnetic_order": "none"}, "notes_on_the_results": {"notes": ["Within 1.5 eV of the Fermi level the density of states, per eV and atom and averaged over about 0.1 eV, is highest (0.66) at −0.55 eV. Within 1.5 eV of the Fermi level it is lowest (0.42) at +0.50 eV."]}, "run_times": {"this_property": ["Our DFT code, r²SCAN single point with density of states (9 atoms, 294 k-points, 1,859-point k-mesh for the density of states): 16 s on 16 vCPUs (Intel Xeon)."]}}